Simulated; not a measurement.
{"formula": "TiV2Al4", "space_group": "I4/mmm", "property": "relaxed structure and formation energy", "method": {"name": "r²SCAN", "program": "dft", "known_error": "On alloys and other crystals with few anions or none in our tests, it missed measured formation enthalpies by 0.05 eV per atom and volumes by 1.5% on average. Its competing phases and elements may have used any of our builds. Put on one zero, their energies agreed within 0.13 meV per atom in nine of ten, but about one magnetic run in fifty ended in another state."}, "notes": ["A learned potential took the relaxation's first steps, and DFT finished it. No distortion of lower symmetry was looked for, except any that an order of spins or orbitals brings, so the crystal may be unstable against one.", "In our tests the cohesive energies of 22 transition metals missed by 0.4 eV per atom on average, and a compound carries its elements' errors in proportion.", "The states at the Fermi level are averaged over about 0.1 eV.", "The formation energy is relative to ω-Ti (lower in r²SCAN than its usual form), bcc V and fcc Al.", "Our list of phases has no other structure of this formula, so none was compared."], "values": {"formation_energy_eV_per_atom": -0.331, "energy_above_hull_meV_per_atom": 71, "cohesive_energy_eV_per_atom": 4.39, "band_gap_eV": 0.0, "states_at_fermi_level_per_eV_per_atom": 0.38, "unenhanced_sommerfeld_coefficient_mJ_per_K2_per_mol_of_atoms": 0.89, "density_g_per_cm3": 4.04, "volume_Å3_per_atom": 15.11, "magnetic_order": "none", "dimensions_of_bonding": 3, "is_polar": false, "nearest_neighbours_Å": {"V–V": 2.54, "Al–Al": 2.58, "Ti–Al": 2.74}, "neighbours": {"Ti": "12 Al (4 at 2.74 and 8 at 3.12 Å)", "V": "2 V at 2.54 Å and 8 Al at 2.65 Å", "Al": "4 Al (2 at 2.58 and 2 at 2.70 Å), 4 V at 2.65 Å and 3 Ti (1 at 2.74 and 2 at 3.12 Å)"}, "shortest_distances_of_other_pairs_Å": {"Ti–V": 3.47}, "lowest_mixture_of_other_formulas": [{"formula": "VAl", "space_group": "P2_1/m", "share_of_atoms": 0.571, "formation_energy_eV_per_atom": -0.351, "structure_is_from": "OQMD"}, {"formula": "TiAl2", "space_group": "I4_1/amd", "share_of_atoms": 0.429, "formation_energy_eV_per_atom": -0.471, "structure_is_from": "the Materials Project"}], "energy_above_that_mixture_meV_per_atom": 71}, "structure": {"cell": {"a": 6.459, "c": 5.072}, "sites": [["Ti", "2a", 0, 0, 0], ["V", "4d", 0, 0.5, 0.25], ["Al", "8h", 0.3004, 0.3004, 0]], "relaxed_in": "r²SCAN", "before_relaxation": {"source": "a calculated one from the Alexandria database", "space_group": "I4/mmm", "cell": {"a": 6.484, "c": 5.113}, "sites": [["Ti", "2a", 0, 0, 0], ["V", "4d", 0, 0.5, 0.25], ["Al", "8h", 0.2997, 0.2997, 0]]}}, "notes_on_the_results": {"notes": ["The hull is built from a list of measured and predicted phases of these elements, in the same method. Most of those were relaxed by a learned potential and then loosely by DFT, which in a few left the potential's cell as it was. Where a further search of such a phase's structure and magnetic order ended lower and lowers the hull, that result counts.", "No lower state came from starting with parallel or opposed spins. The first, coarse run had moments, which died in the relaxation."]}, "run_times": {"relaxation_and_ground_state": ["The learned potential PET-OMat, first guess at the structure, which DFT may not use (7 atoms): 8 s on 4 vCPUs (AMD EPYC).", "r²SCAN single point, 10 runs: from 5 s (7 atoms, 7×7×7 k-mesh, light settings) to 23 s (14 atoms, 160 k-points, spin-polarised, light settings) on 4 vCPUs, summing to 1.8 min.", "r²SCAN single point (14 atoms, 180 k-points, spin-polarised, light settings): 10 s on 16 vCPUs (AMD EPYC).", "r²SCAN relaxation, 2 runs (7 atoms, 320 k-points, spin-polarised, 5 steps): 11 to 14 s each on 16 vCPUs (AMD EPYC).", "r²SCAN single point with band energies (7 atoms, 8×8×8 k-mesh, bands at 216 k-points): 12 s on 4 vCPUs (AMD EPYC).", "Together these used 18 vCPU-minutes."]}}